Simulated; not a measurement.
{"formula": "MnPd4Sn", "space_group": "C2/m", "property": "Mössbauer parameters", "of": {"nucleus": "119Sn"}, "method": {"name": "r²SCAN", "program": "dft", "known_error": "In our tests its isomer shifts missed 27 measured ones by 0.12 mm/s on average, and its splittings were typically a quarter off, and too large for tin(II)."}, "notes": ["The parameters are for atoms at rest. Velocities are for the γ ray of 23.87 keV. The splitting has the sign of eQVzz, for the excited level's tabulated quadrupole moment Q of −132 mb (Stone, IAEA, INDC(NDS)-0833, 2021).", "The hyperfine field rests on the calculated magnetic order, leaves out its orbital and dipolar parts, and isn't given as a value. At Sb in Pd₂MnSb it was 15% too large (Phys. Rev. C 13, OSTI 7362589).", "The isomer shift is against CaSnO₃ or SnO₂, from the density at the nucleus by a straight line that is fitted to the measured shifts of 27 sites. How well it ranks similar crystals hasn't been tested.", "Spin–orbit coupling is left out, which can move the gradients at and beside Sn. In our tests it moved some heavy elements' by next to nothing, and Bi's in Bi₂Se₃ by over half.", "The gradients are those of the magnetic state, whose order, uneven filling of the orbitals or slight distortion can give a site a gradient or an asymmetry that the structure's symmetry forbids.", "The remaining notes are on the crystal's structure and ground state.", "r²SCAN can give a metal moments that are too large, or that the real one lacks, and can choose the wrong order."], "caution": "The crystal's structure or ground state is in some doubt; see the notes after the results.", "structure": {"cell": {"a": 4.704, "b": 8.752, "c": 4.705, "beta": 102.97}, "sites": [["Mn", "2a", 0, 0, 0], ["Pd", "4g", 0, 0.3377, 0], ["Pd", "4h", 0, 0.1607, 0.5], ["Sn", "2d", 0, 0.5, 0.5]], "relaxed_in": "r²SCAN", "starting_structure": "a calculated one from the Alexandria database"}, "values": {"sites": {"Sn": {"isomer_shift_mm_per_s": 1.42, "quadrupole_splitting_mm_per_s": 0.32, "Vzz_1e21_V_per_m2": -3.48, "asymmetry": 0.78, "Vzz_axis": "at 40° to its shortest bond (to Pd)", "contact_hyperfine_field_T": null}}}, "ground_state": {"method": "r²SCAN", "program": "dft", "energy_above_hull_meV_per_atom": 50, "magnetic_order": "antiferromagnetic"}, "notes_on_the_results": {"notes": ["At Sn the calculation gives a contact hyperfine field of size 8.1 T.", "By Löwdin's projections, Sn's valence shell holds 1.34 s and 2.86 p electrons, of which the p orbital along the axis of Vzz holds 0.97 electrons, and the two across it 0.94 each on average. These counts move charge from anions to cations, so they compare only between sites with like neighbours, and to about 0.03 electron. In our tests an imbalance of under 0.2 electron followed the gradient poorly. In a few test crystals an s electron was worth about +3.6 mm/s of shift, and a p electron −0.4.", "The remaining notes are on the crystal's structure and ground state.", "In its magnetic order, a distortion strains the crystal by up to 0.5%, which is averaged out in the structure that is given."]}, "run_times": {"this_property": ["r²SCAN single point with electric field gradients, 2 runs (12 atoms, spin-polarised): 92 s (486 k-points) and 3.4 min (1,040 k-points) on 16 vCPUs (AMD EPYC).", "r²SCAN single point (12 atoms, 486 k-points, spin-polarised): 2.5 min on 16 vCPUs (AMD EPYC).", "Together these used 2.0 vCPU-hours."]}}